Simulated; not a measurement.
{"formula": "Ti5IrZn2", "space_group": "I4/mmm", "property": "relaxed structure and formation energy", "method": {"name": "r²SCAN", "program": "dft", "known_error": "On alloys and other crystals with few anions or none in our tests, it missed measured formation enthalpies by 0.05 eV per atom and volumes by 1.5% on average. Its competing phases and elements may have used any of our builds. Put on one zero, their energies agreed within 0.13 meV per atom in nine of ten, but about one magnetic run in fifty ended in another state."}, "notes": ["A learned potential took the relaxation's first steps, and DFT finished it. No distortion of lower symmetry was looked for, except any that an order of spins or orbitals brings, so the crystal may be unstable against one.", "The values with spin–orbit coupling rest on a further run, with no atom moved and the spins started along c. All the others leave it out.", "The hull is built from a list of measured and predicted phases of these elements, in the same method. Most of those were relaxed by a learned potential and then loosely by DFT, which in a few left the potential's cell as it was.", "In our tests the cohesive energies of 22 transition metals missed by 0.4 eV per atom on average, and a compound carries its elements' errors in proportion.", "The states at the Fermi level are averaged over about 0.1 eV.", "A label such as Ti1 counts that element's sites, in the structure's order.", "The formation energy is relative to ω-Ti (lower in r²SCAN than its usual form), fcc Ir and hcp Zn.", "Our list of phases has no other structure of this formula, so none was compared.", "r²SCAN can give a metal moments that are too large, or that the real one lacks, and can choose the wrong order."], "structure": {"cell": {"a": 4.458, "c": 12.477}, "sites": [["Ti", "2a", 0, 0, 0], ["Ti", "8g", 0, 0.5, 0.1241], ["Ir", "2b", 0, 0, 0.5], ["Zn", "4e", 0, 0, 0.2463]], "relaxed_in": "r²SCAN", "before_relaxation": {"source": "a calculated one from the Alexandria database", "space_group": "I4/mmm", "cell": {"a": 4.523, "c": 12.228}, "sites": [["Ti", "2a", 0, 0, 0], ["Ti", "8g", 0, 0.5, 0.121], ["Ir", "2b", 0, 0, 0.5], ["Zn", "4e", 0, 0, 0.2474]]}}, "values": {"formation_energy_eV_per_atom": -0.398, "energy_above_hull_meV_per_atom": 40, "cohesive_energy_eV_per_atom": 4.58, "band_gap_eV": 0.0, "states_at_fermi_level_per_eV_per_atom": 0.62, "unenhanced_sommerfeld_coefficient_mJ_per_K2_per_mol_of_atoms": 1.45, "density_g_per_cm3": 7.53, "volume_Å3_per_atom": 15.5, "magnetic_order": "antiferromagnetic", "kind_of_order_is_decided_in_this_method": true, "net_moment_μB_per_formula_unit": 0.0, "formation_energy_with_spin_orbit_eV_per_atom": -0.401, "band_gap_with_spin_orbit_eV": 0.0, "states_at_fermi_level_with_spin_orbit_per_eV_per_atom": 0.62, "dimensions_of_bonding": 3, "is_polar": false, "nearest_neighbours_Å": {"Ti–Zn": 2.7, "Ti–Ir": 2.71, "Ti–Ti": 2.71}, "neighbours": {"Ti1": "8 Ti at 2.71 Å, 2 Zn at 3.07 Å and 4 Ir at 3.15 Å", "Ti2": "4 Zn (2 at 2.70 and 2 at 2.75 Å), 8 Ti (2 at 2.71 and 6 at 3.10 to 3.15 Å) and 2 Ir at 2.71 Å", "Ir": "12 Ti (8 at 2.71 and 4 at 3.15 Å) and 2 Zn at 3.17 Å", "Zn": "9 Ti (4 at 2.70, 4 at 2.75 and 1 at 3.07 Å), 4 Zn at 3.15 Å and 1 Ir at 3.17 Å"}, "lowest_mixture_of_other_formulas": [{"formula": "Ti3Ir", "space_group": "Pm-3n", "share_of_atoms": 0.5, "formation_energy_eV_per_atom": -0.614, "structure_is_from": "the Materials Project"}, {"formula": "TiZn", "space_group": "P4/mmm", "share_of_atoms": 0.5, "formation_energy_eV_per_atom": -0.263, "structure_is_by_analogy": true}], "energy_above_that_mixture_meV_per_atom": 40}, "run_times": {"relaxation_and_ground_state": ["The learned potential PET-MAD, first guess at the structure, which DFT may not use (8 atoms): 10 s on 4 vCPUs (AMD EPYC).", "r²SCAN single point, 6 runs: from 7 s (8 atoms, 256 k-points, light settings) to 26 s (8 atoms, 800 k-points, spin-polarised) on 4 vCPUs (AMD EPYC), summing to 88 s.", "r²SCAN single point, 4 runs (16 atoms, spin-polarised): from 10 s (128 k-points, light settings) to 46 s (392 k-points) on 16 vCPUs (AMD EPYC), summing to 82 s.", "r²SCAN relaxation, 2 runs (spin-polarised, 5 steps): 10 s (8 atoms, 288 k-points) and 34 s (16 atoms, 144 k-points) on 16 vCPUs (AMD EPYC).", "r²SCAN single point with band energies (16 atoms, 392 k-points, bands at 282 k-points, spin-polarised): 72 s on 16 vCPUs (AMD EPYC).", "r²SCAN single point with density of states (16 atoms, 100 k-points, 800-point k-mesh for the density of states, spin-polarised): 32 s on 16 vCPUs (AMD EPYC).", "r²SCAN+SOC single point with density of states (16 atoms, 100 k-points, 800-point k-mesh for the density of states): 1.8 min on 16 vCPUs (AMD EPYC).", "Together these used 96 vCPU-minutes."]}}